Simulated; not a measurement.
{"formula": "La6CuIn2", "space_group": "P-62m", "property": "Bader charges", "method": {"name": "r²SCAN, with Bader's analysis of the density", "program": "our DFT code", "known_error": "In our tests on over 100 crystals, our DFT code's and VASP's mean charges of an element differed by 0.01 e in the median, and by about 0.3 e at most, in perchlorates, where our DFT code's match a calculation with all the electrons."}, "notes": ["Sites are numbered by element in the order of the structure's list, and are given only where an element's atoms differ by 0.05 e or more.", "A Bader charge is not an oxidation state: in a salt it's usually smaller, and in an alloy it also counts how the atoms share the space.", "Our own script averages the atoms' charges, and gives any maximum of the density on a bond between two like atoms of a non-metal or metalloid to those atoms.", "The remaining notes are on the crystal's structure and ground state.", "r²SCAN can give a metal moments that are too large, or that the real one lacks, and can choose the wrong order."], "caution": "Some of these results are doubtful; see the notes after them.", "structure": {"cell": {"a": 9.199, "c": 3.935}, "sites": [["La", "3f", 0.4041, 0, 0], ["La", "3g", 0.7549, 0, 0.5], ["Cu", "1a", 0, 0, 0], ["In", "2d", "1/3", "2/3", 0.5]], "relaxed_in": "r²SCAN", "starting_structure": "a calculated one from the Alexandria database"}, "values": {"mean_charges_e": null}, "ground_state": {"method": "r²SCAN", "program": "our DFT code", "energy_above_hull_meV_per_atom": 38, "magnetic_order": "antiferromagnetic", "kind_of_order_is_decided_in_this_method": false}, "notes_on_the_results": {"notes": ["A run for this analysis departs from the ground state's: a moment differs by 0.15 μB. So one of the two isn't converged, or they are in different states. For that reason its figures, which follow, don't count as the crystal's values.", "Bader charges, in e, as each element's mean: La +0.79, Cu −1.63 and In −1.54.", "Where an element's atoms differ, their charges by site are: La1 +0.83 and La2 +0.74.", "The atoms' regions have mean volumes, in Å³, of: La 30.3, Cu 27.6 and In 39.3.", "The remaining notes are on the crystal's structure and ground state.", "The magnetic order is undecided, since the lowest states are too close to rank with confidence.", "In its magnetic order, a distortion shifts atoms by up to 0.04 Å, which is averaged out in the structure that is given."]}, "run_times": {"this_property": ["Our DFT code, r²SCAN single point with Bader charges, 2 runs (18 atoms, 216 k-points, spin-polarised): 6.7 to 8.7 min each on 16 vCPUs (AMD EPYC)."]}}